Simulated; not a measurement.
{"formula": "V2Fe3Ge2", "space_group": "R3m", "property": "Mössbauer parameters", "of": {"nucleus": "57Fe"}, "method": {"name": "r²SCAN", "program": "dft", "known_error": "In our tests its isomer shifts missed 37 measured ones by 0.07 mm/s on average, and its splittings were typically a quarter off, but far more in FeSi, FeP and FeSe and where d orbitals are nearly degenerate."}, "notes": ["The parameters are for atoms at rest. Velocities are for the γ ray of 14.41 keV. The splitting has the sign of eQVzz, for the excited level's tabulated quadrupole moment Q of +160 mb (Stone, IAEA, INDC(NDS)-0833, 2021). A site's number counts its element's sites in the structure's order.", "The isomer shift is against α-iron, at room temperature, from the density at the nucleus by a straight line that is fitted to the measured shifts of 37 sites.", "The remaining notes are on the crystal's structure and ground state.", "r²SCAN puts the magnetic metals Cr, Fe and Co too low in energy beside many of their compounds, so one that has been made can seem unstable, most of all where that element is among its competing phases.", "In an intermetallic compound, boride, carbide or silicide of a transition metal, the gap in r²SCAN can be too wide as well as too narrow."], "structure": {"cell": {"a": 3.95, "c": 19.142}, "sites": [["V", "3a", 0, 0, 0], ["V", "3a", 0, 0, 0.4904], ["Fe", "3a", 0, 0, 0.1226], ["Fe", "3a", 0, 0, 0.6177], ["Fe", "3a", 0, 0, 0.8707], ["Ge", "3a", 0, 0, 0.2522], ["Ge", "3a", 0, 0, 0.7414]], "relaxed_in": "r²SCAN", "starting_structure": "a calculated one from the Open Quantum Materials Database"}, "values": {"sites": {"Fe1": {"isomer_shift_mm_per_s": -0.07, "quadrupole_splitting_mm_per_s": 0.22, "Vzz_1e21_V_per_m2": 1.33, "asymmetry": 0, "Vzz_axis": "along c (along its bonds to Ge and V)"}, "Fe2": {"isomer_shift_mm_per_s": 0.0, "quadrupole_splitting_mm_per_s": 0.03, "Vzz_1e21_V_per_m2": 0.154, "asymmetry": 0, "Vzz_axis": "along c (along its bonds to Ge and V)"}, "Fe3": {"isomer_shift_mm_per_s": 0.2, "quadrupole_splitting_mm_per_s": -0.16, "Vzz_1e21_V_per_m2": -0.95, "asymmetry": 0, "Vzz_axis": "along c (along its bonds to Ge and V)"}}, "mean_isomer_shift_mm_per_s": 0.04}, "ground_state": {"method": "r²SCAN", "program": "dft", "energy_above_hull_meV_per_atom": 86, "magnetic_order": "none"}, "notes_on_the_results": {"notes": ["By Löwdin's projections, Fe1's d orbitals hold 7.06 electrons, and dxy + dx²−y² − (dxz + dyz)/2 − dz² is +0.04, with z along the axis of Vzz; Fe2's d orbitals hold 7.08 electrons, and dxy + dx²−y² − (dxz + dyz)/2 − dz² is +0.02, with z along the axis of Vzz; Fe3's d orbitals hold 7.06 electrons, and dxy + dx²−y² − (dxz + dyz)/2 − dz² is −0.04, with z along the axis of Vzz. These counts move charge from anions to cations, so they compare only between sites with like neighbours, and to about 0.03 electron. A positive imbalance makes Vzz more positive, but uneven p orbitals, which aren't counted, often outweigh it."]}, "run_times": {"this_property": ["r²SCAN single point with electric field gradients (7 atoms, 500 k-points): 21 s on 4 vCPUs (AMD EPYC).", "r²SCAN single point (7 atoms, 500 k-points): 23 s on 4 vCPUs (AMD EPYC).", "Together these used 2.9 vCPU-minutes."]}}